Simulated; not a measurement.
{"formula": "Cs2SnP2", "space_group": "Ibam", "property": "orbital make-up of the electronic states", "method": {"name": "r²SCAN+rVV10, with Löwdin's projections of the states", "program": "our DFT code", "known_error": "In our tests on 61 crystals, our DFT code and VASP agreed within 0.05 eV on a centre and 1 point on a share nine times in ten, but another choice of orbitals often changes a share by 10 to 60% of itself, and typically moves a centre by 0.1 eV, or by 0.3 for an early metal's d and 0.7 for a metal's p."}, "notes": ["Our DFT code projects the states on free atoms' orbitals, made orthogonal by Löwdin's method, and our own script averages over energy, so counts and shares are approximate.", "A shell's centre is the mean energy of the middle 80% of its filled states, over all its element's atoms, and its marks are the means around their 10% and 90% points. Its count includes its share of the bonds, so a formally empty shell has one too.", "Energies are from the valence-band top, and states are counted down to −17 eV. A shell may have gaps between its marks, so its centre is a mean and needn't be a level. Weight in a distant band can pull a mark far out, and the centre too.", "The shares of the highest filled and the lowest empty state are means over any states that are degenerate with them. Those within 0.3 eV can differ, since a flatter band nearby can outweigh that state.", "The rest of the states lies in shells that aren't named, such as most elements' outer s, or in no orbital, as between the atoms. Most metals' empty p shells aren't projected on, so their neighbours' counts and shares take in part of that weight.", "The empty d shell of Cs isn't projected on, so the other atoms' shares take in part of that weight.", "These states are calculated without spin–orbit coupling, which would split Cs 5p and Sn 5p.", "The remaining notes are on the crystal's structure and ground state.", "The gap in r²SCAN+rVV10 is typically 20 to 30% too narrow, by our tests."], "structure": {"cell": {"a": 7.574, "b": 14.368, "c": 6.735}, "sites": [["Cs", "8j", 0.1559, 0.351, 0], ["Sn", "4a", 0, 0, 0.25], ["P", "8j", 0.1734, 0.096, 0]], "relaxed_in": "r²SCAN+rVV10", "starting_structure": "a calculated one, made by putting other elements into a structure from the Materials Project or the Crystallography Open Database and relaxing it with the learned potential PET-OMat"}, "values": {"filled_shells": {"Cs 5p": {"electrons_per_atom": 5.9, "centre_eV": -9.22, "lower_mark_eV": -9.8, "upper_mark_eV": -8.8}, "Sn 5s": {"electrons_per_atom": 1.2, "centre_eV": -7.78, "lower_mark_eV": -11.7, "upper_mark_eV": -5.0}, "Sn 5p": {"electrons_per_atom": 2.3, "centre_eV": null, "lower_mark_eV": null, "upper_mark_eV": -1.5}, "P 3p": {"electrons_per_atom": 4.2, "centre_eV": -1.57, "lower_mark_eV": -4.7, "upper_mark_eV": -0.4}}, "shares_within_0.3_eV_of_the_valence_band_top_percent": {"P 3p": 95, "the rest": 5}, "shares_within_0.3_eV_of_the_conduction_band_bottom_percent": {"P 3p": 39, "Sn 5s": 26, "Sn 5p": 3, "the rest": 32}, "shares_of_the_highest_filled_state_percent": {"P 3p": 97, "the rest": 3}, "shares_of_the_lowest_empty_state_percent": {"P 3p": 35, "Sn 5s": 25, "Sn 5p": 2, "the rest": 38}}, "ground_state": {"method": "r²SCAN+rVV10", "program": "our DFT code", "energy_above_hull_meV_per_atom": 9, "magnetic_order": "none"}, "notes_on_the_results": {"notes": ["Part of Sn 5p lies far down, among the s bands, which pull its lower mark down to −10.2 eV, and can pull its centre too, which comes out at −4.55 eV, so neither is given as a value.", "The highest energy at which Cs 5p holds most of the states is −8.49 eV, and the next band begins 1.45 eV above that."]}, "run_times": {"this_property": ["Our DFT code, r²SCAN+rVV10 single point with density of states (10 atoms, 4×4×4 k-mesh, 9×9×9 k-mesh for the density of states): 25 s on 16 vCPUs (Intel Xeon)."]}}